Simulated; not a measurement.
{"material": "Si₀.₈₄₃₇₅Ge₀.₁₅₆₂₅/Si on Si(110)", "family": "junctions of silicon, germanium and tin", "design": {"substrate": "Si", "face": "110", "first": "Si0.84375Ge0.15625", "second": "Si"}, "junction": "Si₀.₈₄₃₇₅Ge₀.₁₅₆₂₅/Si on Si(110)", "substrate": "Si", "face": "110", "method": "VASP. Each layer is strained to the substrate's lattice and relaxed in r²SCAN+rVV10. Its band edges are HSE06's, plus the shift that spin–orbit coupling gives the valence edge in r²SCAN. A superlattice of the two, relaxed in r²SCAN, lines them up. An alloy's conduction edge is the centre of its lowest unfolded valley. Its valence edge comes from the centre of its cell's three top levels, split again by the standard three-band formula, with its parents' calculated splitting under this strain and the cell's own strength of spin–orbit coupling.", "check_against_measurements": {"summary": "Against 19 measured junctions on (001), the barrier for holes missed by 0.10 eV on average, which passed narrowly. Most were measured by only one laboratory each, 17 have pure silicon as one side, and only three differ in tin, by up to 10%. The four barriers for electrons all join silicon to alloys with at most 35% germanium, so those in germanium-rich or tin alloys are unchecked, as are junctions of germanium with its tin alloys, the (110) face and the gaps.", "properties": {"barrier for holes": {"bar": "met", "least_change_taken_as_resolved": "0.2 eV"}, "barrier for electrons": {"bar": "missed, with only four measured junctions against the six needed, though those were 0.05 eV off on average", "least_change_taken_as_resolved": "0.2 eV"}}}, "limits": "The atoms are at rest and the interfaces abrupt. Each layer is taken as coherent and uniform, whether or not it could be grown so. This method's gaps are mostly too small, by up to about 0.3 eV in cubic III–V compounds, 0.5 in cubic II–VI ones and 0.9 in ZnO, so it can close a narrow gap that is really open. Against the centre of the top levels in cells of 256 atoms, in r²SCAN without spin–orbit coupling, an alloy's valence edge was mostly within 0.04 eV, but up to 0.12 too low in alloys of very unlike anions, whose highest, partly localised level lay up to 0.18 above it. The small cell also mixes the valleys, so the conduction edge can lie 0.3 eV above the cell's lowest level, and is then uncertain by about 0.1.", "definition": "A barrier is the step in energy that a carrier meets in passing from the first layer into the second, as the mean of the superlattice's two interfaces. For electrons it is the second layer's conduction edge less the first's, and for holes the first layer's valence edge less the second's.", "barriers_eV": {"HSE06": {"electrons": -0.041, "holes": 0.163}, "HSE06 with spin–orbit coupling": {"electrons": -0.041, "holes": 0.171}}, "alignment_as_calculated": "of type II, with electrons in the second layer and holes in the first, whose edges lie 0.95 eV apart, though its smaller barrier is near enough to zero for the method's error to change the type", "first_layer": {"material": "Si0.84375Ge0.15625", "cell": "one special quasirandom structure of 32 atoms", "unstrained_a_by_Vegards_law_A": 5.466, "mean_strain_in_plane_percent": -0.62, "strain_along_growth_axis_percent": 0.2, "mean_tensile_stress_in_plane_GPa": -1.2, "mean_bond_lengths_A": {"Ge–Ge": 2.423, "Si–Ge": 2.382, "Si–Si": 2.348}, "band_gap_eV": {"HSE06": 1.017, "HSE06 with spin–orbit coupling": 0.993}, "HSE06_valleys_above_conduction_edge_eV": {"Δ": [0.05, 0.05, 0.0], "X": [0.14, 0.13, 0.08], "L": [1.02, 1.02, 0.92, 0.93], "Γ": [2.12]}, "splitting_of_top_two_valence_bands_from_its_parents_under_this_strain_eV": 0.04, "small_cells_own_highest_level_above_the_valence_edge_eV": -0.005, "structure_before_relaxing": {"cell_A": [[7.682, 0.0, 0.0], [0.0, 10.864, 0.0], [0.0, 0.0, 7.759]], "symbols": ["Si", "Si", "Si", "Si", "Ge", "Si", "Si", "Si", "Si", "Si", "Si", "Si", "Si", "Si", "Si", "Si", "Si", "Si", "Si", "Ge", "Si", "Ge", "Si", "Si", "Si", "Si", "Si", "Ge", "Si", "Si", "Si", "Ge"], "positions_A": [[0.0, 0.0, 0.97], [0.0, 1.358, 2.91], [1.92, 2.716, 2.91], [1.92, 4.074, 0.97], [0.0, 0.0, 4.849], [0.0, 1.358, 6.789], [1.92, 2.716, 6.789], [1.92, 4.074, 4.849], [0.0, 5.432, 0.97], [0.0, 6.79, 2.91], [1.92, 8.148, 2.91], [1.92, 9.506, 0.97], [0.0, 5.432, 4.849], [0.0, 6.79, 6.789], [1.92, 8.148, 6.789], [1.92, 9.506, 4.849], [3.841, 0.0, 0.97], [3.841, 1.358, 2.91], [5.762, 2.716, 2.91], [5.762, 4.074, 0.97], [3.841, 0.0, 4.849], [3.841, 1.358, 6.789], [5.762, 2.716, 6.789], [5.762, 4.074, 4.849], [3.841, 5.432, 0.97], [3.841, 6.79, 2.91], [5.762, 8.148, 2.91], [5.762, 9.506, 0.97], [3.841, 5.432, 4.849], [3.841, 6.79, 6.789], [5.762, 8.148, 6.789], [5.762, 9.506, 4.849]]}, "structure_after_relaxing": {"cell_A": [[7.682, 0.0, 0.0], [0.0, 10.864, 0.0], [0.0, 0.0, 7.745]], "symbols": ["Si", "Si", "Si", "Si", "Ge", "Si", "Si", "Si", "Si", "Si", "Si", "Si", "Si", "Si", "Si", "Si", "Si", "Si", "Si", "Ge", "Si", "Ge", "Si", "Si", "Si", "Si", "Si", "Ge", "Si", "Si", "Si", "Ge"], "positions_A": [[0.024, 0.023, 0.969], [0.01, 1.38, 2.884], [1.923, 2.734, 2.901], [1.92, 4.082, 0.972], [0.029, 0.02, 4.841], [0.011, 1.381, 6.798], [1.901, 2.754, 6.78], [1.917, 4.076, 4.837], [0.027, 5.455, 0.971], [0.011, 6.782, 2.908], [1.921, 8.148, 2.904], [1.918, 9.501, 0.972], [0.004, 5.434, 4.837], [0.011, 6.783, 6.774], [1.925, 8.154, 6.777], [1.94, 9.479, 4.837], [3.817, 0.002, 0.992], [3.829, 1.358, 2.907], [5.758, 2.703, 2.925], [5.762, 4.08, 0.972], [3.813, -0.004, 4.816], [3.83, 1.358, 6.774], [5.781, 2.723, 6.757], [5.765, 4.074, 4.837], [3.814, 5.449, 0.968], [3.83, 6.777, 2.904], [5.762, 8.101, 2.9], [5.765, 9.498, 0.972], [3.837, 5.428, 4.841], [3.83, 6.777, 6.777], [5.758, 8.107, 6.781], [5.74, 9.476, 4.837]]}}, "second_layer": {"material": "Si", "cell": "four atoms", "unstrained_a_by_Vegards_law_A": 5.432, "mean_strain_in_plane_percent": 0.0, "strain_along_growth_axis_percent": -0.0, "mean_tensile_stress_in_plane_GPa": 0.0, "mean_bond_lengths_A": {"Si–Si": 2.352}, "band_gap_eV": {"HSE06": 1.138, "HSE06 with spin–orbit coupling": 1.123}, "HSE06_valleys_above_conduction_edge_eV": {"Δ": [-0.0, -0.0, 0.0], "X": [0.15, 0.15, 0.15], "L": [1.1, 1.1, 1.1, 1.1], "Γ": [2.18]}, "r2SCAN_splitting_of_top_two_valence_bands_eV": 0.0, "structure_before_relaxing": {"cell_A": [[3.841, 0.0, 0.0], [0.0, 5.432, 0.0], [0.0, 0.0, 3.841]], "symbols": ["Si", "Si", "Si", "Si"], "positions_A": [[0.0, 0.0, 0.96], [0.0, 1.358, 2.881], [1.92, 2.716, 2.881], [1.92, 4.074, 0.96]]}, "structure_after_relaxing": {"cell_A": [[3.841, 0.0, 0.0], [0.0, 5.432, 0.0], [0.0, 0.0, 3.841]], "symbols": ["Si", "Si", "Si", "Si"], "positions_A": [[0.0, 0.0, 0.96], [0.0, 1.358, 2.881], [1.92, 2.716, 2.881], [1.92, 4.074, 0.96]]}}, "superlattice_before_relaxing": {"cell_A": [[7.682, 0.0, 0.0], [0.0, 10.864, 0.0], [0.0, 0.0, 30.854]], "symbols": ["Si", "Si", "Si", "Si", "Ge", "Si", "Si", "Si", "Si", "Si", "Si", "Si", "Si", "Si", "Si", "Si", "Si", "Si", "Si", "Ge", "Si", "Ge", "Si", "Si", "Si", "Si", "Si", "Ge", "Si", "Si", "Si", "Ge", "Si", "Si", "Si", "Si", "Ge", "Si", "Si", "Si", "Si", "Si", "Si", "Si", "Si", "Si", "Si", "Si", "Si", "Si", "Si", "Ge", "Si", "Ge", "Si", "Si", "Si", "Si", "Si", "Ge", "Si", "Si", "Si", "Ge", "Si", "Si", "Si", "Si", "Si", "Si", "Si", "Si", "Si", "Si", "Si", "Si", "Si", "Si", "Si", "Si", "Si", "Si", "Si", "Si", "Si", "Si", "Si", "Si", "Si", "Si", "Si", "Si", "Si", "Si", "Si", "Si", "Si", "Si", "Si", "Si", "Si", "Si", "Si", "Si", "Si", "Si", "Si", "Si", "Si", "Si", "Si", "Si", "Si", "Si", "Si", "Si", "Si", "Si", "Si", "Si", "Si", "Si", "Si", "Si", "Si", "Si", "Si", "Si"], "positions_A": [[0.024, 0.023, 0.969], [0.01, 1.38, 2.884], [1.923, 2.734, 2.901], [1.92, 4.082, 0.972], [0.029, 0.02, 4.841], [0.011, 1.381, 6.798], [1.901, 2.754, 6.78], [1.917, 4.076, 4.837], [0.027, 5.455, 0.971], [0.011, 6.782, 2.908], [1.921, 8.148, 2.904], [1.918, 9.501, 0.972], [0.004, 5.434, 4.837], [0.011, 6.783, 6.774], [1.925, 8.154, 6.777], [1.94, 9.479, 4.837], [3.817, 0.002, 0.992], [3.829, 1.358, 2.907], [5.758, 2.703, 2.925], [5.762, 4.08, 0.972], [3.813, 10.86, 4.816], [3.83, 1.358, 6.774], [5.781, 2.723, 6.757], [5.765, 4.074, 4.837], [3.814, 5.449, 0.968], [3.83, 6.777, 2.904], [5.762, 8.101, 2.9], [5.765, 9.498, 0.972], [3.837, 5.428, 4.841], [3.83, 6.777, 6.777], [5.758, 8.107, 6.781], [5.74, 9.476, 4.837], [0.024, 0.023, 8.714], [0.01, 1.38, 10.629], [1.923, 2.734, 10.646], [1.92, 4.082, 8.717], [0.029, 0.02, 12.586], [0.011, 1.381, 14.543], [1.901, 2.754, 14.526], [1.917, 4.076, 12.583], [0.027, 5.455, 8.717], [0.011, 6.782, 10.653], [1.921, 8.148, 10.649], [1.918, 9.501, 8.717], [0.004, 5.434, 12.583], [0.011, 6.783, 14.519], [1.925, 8.154, 14.522], [1.94, 9.479, 12.582], [3.817, 0.002, 8.737], [3.829, 1.358, 10.652], [5.758, 2.703, 10.67], [5.762, 4.08, 8.717], [3.813, 10.86, 12.562], [3.83, 1.358, 14.519], [5.781, 2.723, 14.503], [5.765, 4.074, 12.583], [3.814, 5.449, 8.713], [3.83, 6.777, 10.65], [5.762, 8.101, 10.645], [5.765, 9.498, 8.717], [3.837, 5.428, 12.586], [3.83, 6.777, 14.522], [5.758, 8.107, 14.527], [5.74, 9.476, 12.582], [0.0, 0.0, 16.451], [0.0, 1.358, 18.371], [1.92, 2.716, 18.371], [1.92, 4.074, 16.451], [0.0, 0.0, 20.292], [0.0, 1.358, 22.212], [1.92, 2.716, 22.212], [1.92, 4.074, 20.292], [0.0, 0.0, 24.133], [0.0, 1.358, 26.053], [1.92, 2.716, 26.053], [1.92, 4.074, 24.133], [0.0, 0.0, 27.974], [0.0, 1.358, 29.894], [1.92, 2.716, 29.894], [1.92, 4.074, 27.974], [0.0, 5.432, 16.451], [0.0, 6.79, 18.371], [1.92, 8.148, 18.371], [1.92, 9.506, 16.451], [0.0, 5.432, 20.292], [0.0, 6.79, 22.212], [1.92, 8.148, 22.212], [1.92, 9.506, 20.292], [0.0, 5.432, 24.133], [0.0, 6.79, 26.053], [1.92, 8.148, 26.053], [1.92, 9.506, 24.133], [0.0, 5.432, 27.974], [0.0, 6.79, 29.894], [1.92, 8.148, 29.894], [1.92, 9.506, 27.974], [3.841, 0.0, 16.451], [3.841, 1.358, 18.371], [5.762, 2.716, 18.371], [5.762, 4.074, 16.451], [3.841, 0.0, 20.292], [3.841, 1.358, 22.212], [5.762, 2.716, 22.212], [5.762, 4.074, 20.292], [3.841, 0.0, 24.133], [3.841, 1.358, 26.053], [5.762, 2.716, 26.053], [5.762, 4.074, 24.133], [3.841, 0.0, 27.974], [3.841, 1.358, 29.894], [5.762, 2.716, 29.894], [5.762, 4.074, 27.974], [3.841, 5.432, 16.451], [3.841, 6.79, 18.371], [5.762, 8.148, 18.371], [5.762, 9.506, 16.451], [3.841, 5.432, 20.292], [3.841, 6.79, 22.212], [5.762, 8.148, 22.212], [5.762, 9.506, 20.292], [3.841, 5.432, 24.133], [3.841, 6.79, 26.053], [5.762, 8.148, 26.053], [5.762, 9.506, 24.133], [3.841, 5.432, 27.974], [3.841, 6.79, 29.894], [5.762, 8.148, 29.894], [5.762, 9.506, 27.974]]}, "superlattice_after_relaxing": {"cell_A": [[7.682, 0.0, 0.0], [0.0, 10.864, 0.0], [0.0, 0.0, 30.854]], "symbols": ["Si", "Si", "Si", "Si", "Ge", "Si", "Si", "Si", "Si", "Si", "Si", "Si", "Si", "Si", "Si", "Si", "Si", "Si", "Si", "Ge", "Si", "Ge", "Si", "Si", "Si", "Si", "Si", "Ge", "Si", "Si", "Si", "Ge", "Si", "Si", "Si", "Si", "Ge", "Si", "Si", "Si", "Si", "Si", "Si", "Si", "Si", "Si", "Si", "Si", "Si", "Si", "Si", "Ge", "Si", "Ge", "Si", "Si", "Si", "Si", "Si", "Ge", "Si", "Si", "Si", "Ge", "Si", "Si", "Si", "Si", "Si", "Si", "Si", "Si", "Si", "Si", "Si", "Si", "Si", "Si", "Si", "Si", "Si", "Si", "Si", "Si", "Si", "Si", "Si", "Si", "Si", "Si", "Si", "Si", "Si", "Si", "Si", "Si", "Si", "Si", "Si", "Si", "Si", "Si", "Si", "Si", "Si", "Si", "Si", "Si", "Si", "Si", "Si", "Si", "Si", "Si", "Si", "Si", "Si", "Si", "Si", "Si", "Si", "Si", "Si", "Si", "Si", "Si", "Si", "Si"], "positions_A": [[0.025, 0.024, 0.969], [0.011, 1.385, 2.882], [1.924, 2.74, 2.904], [1.923, 4.075, 0.966], [0.03, 0.021, 4.838], [0.011, 1.382, 6.798], [1.901, 2.756, 6.782], [1.917, 4.079, 4.84], [0.026, 5.45, 0.971], [0.012, 6.78, 2.907], [1.922, 8.148, 2.905], [1.921, 9.507, 0.977], [0.004, 5.436, 4.839], [0.011, 6.784, 6.774], [1.925, 8.153, 6.778], [1.941, 9.478, 4.838], [3.816, 0.022, 0.973], [3.829, 1.363, 2.903], [5.758, 2.706, 2.928], [5.759, 4.074, 0.97], [3.812, 10.862, 4.812], [3.831, 1.359, 6.772], [5.782, 2.725, 6.759], [5.766, 4.077, 4.84], [3.814, 5.451, 0.966], [3.83, 6.773, 2.906], [5.761, 8.1, 2.893], [5.761, 9.505, 0.966], [3.837, 5.429, 4.844], [3.831, 6.778, 6.778], [5.758, 8.108, 6.781], [5.74, 9.475, 4.832], [0.024, 0.024, 8.715], [0.01, 1.381, 10.63], [1.923, 2.737, 10.647], [1.921, 4.084, 8.717], [0.029, 0.023, 12.59], [0.003, 1.384, 14.55], [1.9, 2.752, 14.525], [1.917, 4.077, 12.583], [0.027, 5.457, 8.717], [0.012, 6.783, 10.653], [1.921, 8.149, 10.649], [1.918, 9.501, 8.717], [0.003, 5.437, 12.581], [0.004, 6.781, 14.518], [1.925, 8.141, 14.519], [1.941, 9.477, 12.584], [3.817, 0.004, 8.737], [3.83, 1.361, 10.652], [5.758, 2.705, 10.674], [5.762, 4.082, 8.72], [3.814, 10.863, 12.563], [3.837, 1.361, 14.522], [5.781, 2.744, 14.522], [5.766, 4.077, 12.587], [3.814, 5.451, 8.714], [3.83, 6.777, 10.65], [5.762, 8.102, 10.651], [5.765, 9.498, 8.719], [3.839, 5.43, 12.585], [3.838, 6.773, 14.524], [5.758, 8.12, 14.552], [5.74, 9.477, 12.593], [-0.0, -0.001, 16.451], [-0.001, 1.354, 18.373], [1.92, 2.711, 18.369], [1.918, 4.082, 16.457], [-0.0, -0.001, 20.294], [0.0, 1.358, 22.213], [1.92, 2.716, 22.211], [1.921, 4.072, 20.289], [0.0, -0.001, 24.132], [-0.0, 1.358, 26.052], [1.92, 2.715, 26.053], [1.92, 4.073, 24.132], [0.001, -0.003, 27.97], [0.007, 1.355, 29.888], [1.921, 2.72, 29.894], [1.92, 4.073, 27.973], [0.001, 5.438, 16.451], [-0.0, 6.791, 18.372], [1.919, 8.147, 18.37], [1.917, 9.498, 16.445], [0.0, 5.43, 20.29], [0.0, 6.788, 22.212], [1.92, 8.147, 22.211], [1.92, 9.506, 20.291], [0.0, 5.431, 24.133], [-0.0, 6.788, 26.054], [1.92, 8.146, 26.054], [1.92, 9.504, 24.133], [0.001, 5.429, 27.975], [0.007, 6.791, 29.894], [1.92, 8.159, 29.898], [1.92, 9.507, 27.972], [3.842, -0.02, 16.47], [3.842, 1.355, 18.376], [5.762, 2.714, 18.367], [5.764, 4.082, 16.452], [3.841, -0.001, 20.296], [3.841, 1.358, 22.214], [5.761, 2.715, 22.21], [5.761, 4.072, 20.289], [3.841, -0.001, 24.133], [3.841, 1.357, 26.053], [5.761, 2.715, 26.049], [5.761, 4.074, 24.13], [3.84, -0.002, 27.972], [3.834, 1.356, 29.891], [5.761, 2.696, 29.874], [5.761, 4.072, 27.969], [3.84, 5.431, 16.453], [3.841, 6.792, 18.37], [5.763, 8.148, 18.379], [5.765, 9.498, 16.457], [3.841, 5.431, 20.289], [3.841, 6.788, 22.211], [5.761, 8.146, 22.213], [5.761, 9.506, 20.296], [3.84, 5.431, 24.132], [3.841, 6.788, 26.053], [5.761, 8.145, 26.047], [5.761, 9.505, 24.131], [3.839, 5.43, 27.975], [3.833, 6.793, 29.892], [5.762, 8.133, 29.868], [5.761, 9.504, 27.963]]}, "run_times": ["r²SCAN+rVV10 relaxation of a strained layer in VASP, 2 runs (4 to 32 atoms): 40 to 734 s each on 16 vCPUs (AMD EPYC, Intel Xeon).", "r²SCAN and HSE06 levels of a strained layer in VASP, 2 runs (4 to 32 atoms): 31 to 751 s each on 16 vCPUs (AMD EPYC, Intel Xeon).", "r²SCAN levels of a strained layer, without and with spin–orbit coupling, in VASP, 2 runs (4 to 32 atoms): 21 to 277 s each on 16 vCPUs (AMD EPYC, Intel Xeon).", "r²SCAN relaxation of the superlattice in VASP (128 atoms): 678 s on 60 vCPUs (Intel Xeon)."]}